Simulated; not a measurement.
{"formula": "CuHg2AlSe4", "space_group": "I-4", "property": "point defect", "of": {"defect": "Mg on Cu's site"}, "method": {"name": "r²SCAN+rVV10 supercell at one k-point, searched from several starting structures in PBEsol, corrected for its size, and set against HSE06's band edges", "program": "VASP 6.6.1, with our DFT code for the band edges and the permittivity, and pydefect 0.10.1 for the correction", "known_error": "Twenty donors' levels were 0.15 eV from measured ones on average, but the seven deeper than 0.1 eV were 0.4 off and the worst 1.4; formation energies were 0.5 eV off for Schottky and Frenkel pairs, nearly all in halides, and a like calculation of neutral oxygen vacancies was 0.8 eV off."}, "notes": ["Charges from +1 to −1 were calculated, in a supercell of 48 atoms whose images lie 10.9 Å apart. There, at one mean-value k-point, away from Γ, VASP relaxed eleven defect structures with PBEsol, and then, with r²SCAN+rVV10, the best at each charge that the defect held. A relaxation stops, often at its first step in the second functional, once it is predicted to gain under 4 meV more in the first or 8 meV in the second, and that gain is counted. One that runs out of steps may have up to 50 meV left. The size correction (after Kumagai and Oba) uses a static permittivity of 16.1 to 18.8 by axis, from our DFT code's perturbation theory with r²SCAN. That functional gives this crystal a direct gap of only 0.18 eV, so the permittivity is a rough one, from a coarse k-mesh that avoids the points of high symmetry.", "The remaining notes are on the crystal's structure and ground state.", "r²SCAN+rVV10 puts Cu's and Ag's filled d levels too high, so such a compound's gap is typically 0.6 to 1.1 eV too narrow, and can close."], "caution": "Some of these results are doubtful; see the notes after them.", "structure": {"cell": {"a": 5.887, "c": 11.466}, "sites": [["Cu", "2a", 0, 0, 0], ["Hg", "2b", 0, 0, 0.5], ["Hg", "2c", 0, 0.5, 0.25], ["Al", "2d", 0, 0.5, 0.75], ["Se", "8g", 0.21, 0.2506, 0.8758]], "relaxed_in": "r²SCAN+rVV10", "starting_structure": "a calculated one from the Alexandria database"}, "values": {"host_band_gap_eV": 0.87, "stable_charges": [1, 0], "transition_levels": [{"charges": "+1/0", "above_valence_band_eV": 0.87, "below_conduction_band_eV": 0.0, "kind": "shallow donor"}], "formation_energy_with_fermi_level_at_valence_band_top_eV": {"+1": -0.46, "0": 0.41}, "formation_energy_with_fermi_level_in_mid_gap_eV": -0.02, "growth_for_these_energies": {"favours_the_defect": "most", "chemical_potentials_from_elements_at_0_K_eV": {"Mg": -2.44, "Cu": -0.1}, "in_equilibrium_with": ["the phases into which the crystal would decompose, in its place", "elemental Hg", "solid HgSe from the Materials Project", "solid CuAlSe₂ from the Materials Project", "solid MgSe from the Materials Project", "solid HgAl₂Se₄ from the Materials Project"]}}, "ground_state": {"method": "r²SCAN+rVV10", "program": "our DFT code", "energy_above_hull_meV_per_atom": 7, "magnetic_order": "none"}, "notes_on_the_results": {"notes": ["Aligned by the mean electrostatic potential, HSE06's valence-band top lies 0.49 eV below r²SCAN+rVV10's, and its conduction-band bottom 0.23 eV above r²SCAN+rVV10's, whose gap is 0.16 eV with the supercell's settings. These values leave out spin–orbit coupling, which narrows the ground state's gap by 0.05 eV. Unless it is said below, a deep level stays put while those edges move, so its depth changes by that edge's shift.", "The level (+1/0) is shallow: no deeper state of its electron was found by a search that began in PBEsol, and a hydrogen-like model with a calculated band mass of 0.075 free-electron masses binds it by under 0.01 eV.", "At a charge of +1, it has 4 Se at 2.53 Å, where Cu had 4 Se at 2.39 Å.", "These energies put the crystal 7 meV per atom above its competing phases of other formulas, which is within the functional's error, so it is taken as level with them, which narrows the chemical potentials' range or fixes them.", "At a charge of −1 the extra electrons spread widely from each of the search's usual starting structures that settled in PBEsol, whose conduction band lies too low. So four distorted starting structures were relaxed again at a k-point where that band lies 0.45 eV higher. The lowest structure that kept those electrons localised was relaxed in r²SCAN+rVV10 at the usual k-point, and kept them there too.", "With the Fermi level at the valence-band top, the formation energy is 2.87 eV at a charge of −1. By these runs that charge is never stable, and in a larger cell the defect may not keep it.", "With the Fermi level less than 0.46 eV above the valence-band top its energy is below zero, so it would form until it had pushed the Fermi level back.", "With so narrow a gap in r²SCAN the bands are far from parabolic, so the band mass is rough, and so is a shallow level's depth. Only the nearest neighbours are listed, so longer bonds may be left out."]}, "run_times": {"this_property": ["Our DFT code, r²SCAN single point, 2 runs (8 atoms): 8 s (4×4×4 k-mesh) and 17 s (200 k-points) on 4 vCPUs (AMD EPYC).", "Our DFT code, r²SCAN single point with band energies, 4 runs (8 atoms): from 13 s (128 k-points, bands at 3 k-points) to 29 s (128 k-points, bands at 97 k-points) on 4 vCPUs (AMD EPYC), summing to 69 s.", "Our DFT code, HSE06 single point with band energies, 2 runs (8 atoms, 75 k-points): 59 s (bands at 1 k-point) and 81 s (bands at 3 k-points) on 16 vCPUs (AMD EPYC).", "Our DFT code, HSE06 single point (8 atoms, 75 k-points): 58 s on 16 vCPUs (AMD EPYC).", "Our DFT code, r²SCAN DFPT permittivity and Born charges with their ground state (8 atoms, 4×4×4 k-mesh): 3.1 min on 16 vCPUs (AMD EPYC).", "Our DFT code, r²SCAN DFPT Γ-point phonons with their ground state (8 atoms, 4×4×4 k-mesh): 12 min on 16 vCPUs (AMD EPYC).", "pydefect, finite-size charge corrections, 11 runs: 2 to 3 s each on 4 vCPUs (Intel Xeon), summing to 23 s.", "Its runs, timed or not, include those on the perfect crystal, and any on an element, but not those behind its hull of competing phases."]}}